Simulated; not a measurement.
{"formula": "C10H8Dy2N4O14S", "space_group": "C2/c", "property": "relaxed structure and formation energy", "method": {"name": "r²SCAN+rVV10", "program": "our DFT code", "known_error": "On molecular and organic crystals with hydrogen in our tests, none with a Hubbard U, it put 14 formation energies 0.1 eV per atom below their measured enthalpies, and made volumes 5% too small, on average. Its competing phases and elements may have used any of our builds. Put on one zero, their energies agreed within 0.13 meV per atom in nine of ten, but about one magnetic run in fifty ended in another state."}, "notes": ["The hull is built from a list of measured and predicted phases of these elements, in the same method. Most of those were relaxed by a learned potential and then loosely by DFT, which in a few left the potential's cell as it was.", "The formation energy leaves out zero-point energy, which matters with so much hydrogen, and in our tests those of compounds rich in N–H bonds lay 0.06 to 0.19 eV per atom below their measured enthalpies.", "An organic compound can lie far above the hull and still keep, since its bonds change only over high barriers.", "The groups are judged by their atoms' distances, and leave out bonds to metals.", "A label such as C1 counts that element's sites, in the structure's order.", "Our list of phases has no other structure of this formula, so none was compared.", "Dy is calculated as trivalent, with its 4f electrons held in the core, so their moment and levels are left out. Its PAW file is pslibrary's, regenerated with an added f projector that was set by agreement with VASP.", "Holding 4f in the core leaves false steps in formation energy from one lanthanide to the next. In our tests against measurement, and relative to La₂O₃, the sesquioxides in plain r²SCAN are bound too weakly by 0.4 eV for each Pr, 0.25 for Nd and 0.1 for Sm, and too strongly by up to 0.1 for Tb to Er and 0.2 for Tm. Gd's and Lu's, with 4f in the valence, are 0.15 and 0.2 too weak on that scale. The steps are smaller in alloys. The energy above the hull mostly cancels these steps. A frozen 4f shell overstates the lanthanides' contraction. In our r²SCAN tests against measured cells, insulators' volumes were typically 2% too large with Pr or Nd and 1 to 2% too small with Dy to Tm, against 0.5% too large with Y, La or Lu.", "The gap in r²SCAN+rVV10 is usually too narrow, but the 4f levels that are left out, above all Pr's and Tb's, can really lie inside a wide gap, and make the real one narrower still."], "values": {"formation_energy_eV_per_atom": -1.201, "energy_above_hull_meV_per_atom": 103, "band_gap_eV": 3.65, "gap_is_direct": true, "least_direct_gap_eV": 3.65, "density_g_per_cm3": 3.03, "volume_Å3_per_atom": 10.76, "magnetic_order_without_4f_moments": "none", "covalent_groups_of_non_metals_per_formula_unit": {"C5H2N2O4": 2, "SO4": 1, "H2O": 2}, "dimensions_of_bonding": 2, "is_polar": false, "nearest_neighbours_Å": {"O–H": 0.98, "N–H": 1.02, "C–H": 1.08, "C–O": 1.25, "C–N": 1.32, "O–S": 1.48, "Dy–O": 2.28}, "neighbours": {"Dy": "7 O at 2.28 to 2.43 Å and 1 N at 2.57 Å", "C1": "1 H at 1.08 Å and 2 N at 1.32 and 1.35 Å (N–C–N 111°)", "C2 and C3": "1 N at 1.37 Å and 2 C at 1.38 to 1.48 Å", "C4 and C5": "2 O at 1.25 to 1.27 Å (122 to 123° apart) and 1 C at 1.47 to 1.48 Å", "O1 and O2": "1 S at 1.48 to 1.49 Å and 1 Dy at 2.38 to 2.43 Å", "O3, O4, O5 and O6": "1 C at 1.25 to 1.27 Å and 1 Dy at 2.28 to 2.32 Å", "O7": "2 H at 0.98 and 0.99 Å (101° apart) and 1 Dy at 2.30 Å", "N1": "1 H at 1.02 Å and 2 C at 1.35 and 1.37 Å (C–N–C 109°)", "N2": "2 C at 1.32 and 1.37 Å (106° apart) and 1 Dy at 2.57 Å", "H1": "1 C at 1.08 Å", "H2": "1 N at 1.02 Å, facing 1 O at 1.92 Å (N–H···O 157°)", "H3": "1 O at 0.98 Å, facing 1 O at 1.90 Å (O–H···O 147°)", "H4": "1 O at 0.99 Å, facing 1 O at 1.70 Å (O–H···O 154°)", "S": "4 O (2 at 1.48 and 2 at 1.49 Å)"}, "lowest_mixture_of_other_formulas": [{"formula": "Dy2(CO3)3", "space_group": "I2_13", "share_of_atoms": 0.359, "formation_energy_eV_per_atom": -2.484, "structure_is_by_analogy": true}, {"formula": "(NH4)2SO4", "space_group": "Pna2_1", "share_of_atoms": 0.288, "formation_energy_eV_per_atom": -0.92, "structure_is_from": "the Materials Project"}, {"formula": "C3H3O3N3", "space_group": "C2/c", "share_of_atoms": 0.205, "formation_energy_eV_per_atom": -0.711, "structure_is_from": "the Materials Project"}, {"formula": "C", "share_of_atoms": 0.128}, {"formula": "N2", "space_group": "P4_2/mnm", "share_of_atoms": 0.013, "formation_energy_eV_per_atom": -0.047, "structure_is_from": "the Materials Project"}, {"formula": "S", "share_of_atoms": 0.006}], "energy_above_that_mixture_meV_per_atom": 103}, "structure": {"cell": {"a": 20.935, "b": 6.584, "c": 12.869, "beta": 108.91}, "sites": [["Dy", "8f", 0.1474, 0.0662, 0.2858], ["C", "8f", 0.0823, 0.4764, 0.0876], ["C", "8f", 0.1261, 0.3894, 0.9596], ["C", "8f", 0.1322, 0.2323, 0.0337], ["C", "8f", 0.1543, 0.4241, 0.8696], ["C", "8f", 0.1646, 0.0318, 0.0446], ["O", "8f", 0.0413, 0.1101, 0.6999], ["O", "8f", 0.0493, 0.1426, 0.333], ["O", "8f", 0.1599, 0.3958, 0.3424], ["O", "8f", 0.173, 0.2744, 0.8255], ["O", "8f", 0.169, 0.0627, 0.633], ["O", "8f", 0.186, 0.041, 0.4728], ["O", "8f", 0.2385, 0.4012, 0.6809], ["N", "8f", 0.0939, 0.4591, 0.4961], ["N", "8f", 0.1054, 0.2897, 0.1134], ["H", "8f", 0.058, 0.4297, 0.6327], ["H", "8f", 0.0795, 0.3244, 0.4563], ["H", "8f", 0.2203, 0.4089, 0.7416], ["H", "8f", 0.2154, 0.2785, 0.6426], ["S", "4e", 0, 0.013, 0.25]], "relaxed_in": "r²SCAN+rVV10", "before_relaxation": {"source": "a measured one from the Crystallography Open Database", "space_group": "C2/c", "cell": {"a": 21.307, "b": 6.63, "c": 13.043, "beta": 106.86}, "sites": [["Dy", "8f", 0.1454, 0.0775, 0.2846], ["C", "8f", 0.0846, 0.4803, 0.0888], ["C", "8f", 0.1255, 0.3857, 0.96], ["C", "8f", 0.1318, 0.2328, 0.0339], ["C", "8f", 0.1522, 0.4123, 0.8671], ["C", "8f", 0.1623, 0.0306, 0.0444], ["O", "8f", 0.0409, 0.0925, 0.7007], ["O", "8f", 0.0469, 0.1552, 0.3296], ["O", "8f", 0.1596, 0.4091, 0.3393], ["O", "8f", 0.1683, 0.2609, 0.8228], ["O", "8f", 0.1706, 0.055, 0.635], ["O", "8f", 0.1776, 0.0514, 0.4695], ["O", "8f", 0.2412, 0.3952, 0.6807], ["N", "8f", 0.0947, 0.461, 0.4972], ["N", "8f", 0.1071, 0.2937, 0.115], ["H", "8f", 0.0641, 0.4393, 0.6301], ["H", "8f", 0.092, 0.356, 0.457], ["H", "8f", 0.219, 0.429, 0.723], ["H", "8f", 0.224, 0.288, 0.647], ["S", "4e", 0, 0.0299, 0.25]]}}, "measured": ["Measured at 123 K: a = 21.307 Å, b = 6.630 Å, c = 13.043 Å and β = 106.86° (Lu et al., Crystal Growth & Design, 2012; COD 4506355). The relaxed volume is 4.8% smaller. In the measured cell, the relaxed fractional coordinates put every atom but H within 0.19 Å of its measured place, and every H within 0.34 Å. A measured place of H is often rough, above all where it was found with X-rays, which hardly see H and put it too near the atom that it is bonded to."], "notes_on_the_results": {"notes": ["DFT reaches this structure both by itself and after a learned potential has taken the relaxation's first steps. No distortion of lower symmetry was looked for, except any that an order of spins or orbitals brings, so the crystal may be unstable against one.", "Through its 7 O and 1 N, Dy shares an edge with 1 S. Through its 4 O, S shares edges with 2 Dy. That count leaves out C.", "The strongest bonds, judged by their lengths, form layers, and the shortest contact between those is O–H at 1.70 Å. Between atoms other than H it is O–O at 2.62 Å.", "The formation energy is relative to hcp Dy (taken without spin, though weak 5d moments would lower that metal by about 20 meV per atom in r²SCAN with 4f frozen), graphite, O₂ molecules, N₂ molecules, H₂ molecules and orthorhombic S₈.", "No moments survive from a start with parallel spins.", "The band gap is direct, at the zone-boundary point k = (1, 0, 0). Here k is in the reciprocal axes of the conventional cell."]}, "run_times": {"relaxation_and_ground_state": ["The learned potential PET-OMat, first guess at the structure, which DFT may not use (78 atoms): 29 s on 4 vCPUs (AMD EPYC).", "Our DFT code, r²SCAN+rVV10 single point, 2 runs (78 atoms, spin-polarised): 14 s (12 k-points) and 21 s (16 k-points) on 16 vCPUs (AMD EPYC).", "Our DFT code, r²SCAN+rVV10 relaxation, 4 runs (78 atoms): from 15 s (9 k-points, 9 steps) to 52 s (12 k-points, 13 steps) on 16 vCPUs (AMD EPYC), summing to 1.9 min.", "Our DFT code, r²SCAN+rVV10 single point with band energies, 2 runs (78 atoms, 16 k-points): 10 s (bands at 5 k-points) and 34 s (bands at 44 k-points) on 16 vCPUs (AMD EPYC).", "Together these used 53 vCPU-minutes."]}}